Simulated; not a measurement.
{"formula": "RuTe2", "space_group": "C2/m", "property": "one free layer's structure and bands, and the energy to peel it off the crystal", "method": {"name": "r²SCAN+rVV10, with HSE06 for the gap that is marked so", "program": "dft", "known_error": "In our tests its exfoliation energies lay within the wide scatter of measurements for three crystals and 35% under the one measurement for a fourth, the gaps of 11 monolayers were on average a fifth narrower than tunnelling spectra give on a substrate (which itself narrows them), and the ionisation energies of three dichalcogenides were within 0.15 eV of the usual values on a substrate, so that with the narrow gaps their affinities came out 0.4 to 0.6 eV too large, while wide-gap BN's ionisation energy was 1.5 eV too small. Those tests were all without HSE06."}, "notes": ["X lies along the layer's a, and Y along its b.", "The layer's other figures leave out spin–orbit coupling.", "The shortest contact between the crystal's layers is Te–Te.", "The layer was relaxed with about 14 Å of vacuum between its images, keeping its symmetry, and wasn't tested for distortions or unstable vibrations. Its cell is converged to about 0.3% by its stress, with any steps made between relaxations in fixed cells.", "The space group and the ground state are the bulk crystal's, as are the sizes of the errors in the later notes, though their warnings about the method hold for the layer too."], "caution": "Some of these results are doubtful; see the notes after them.", "structure": {"free_layer": {"layer_group_in_its_standard_setting": "p2_1/m11", "cell": {"a": 3.779, "b": 6.103, "gamma": 90.0}, "columns": ["element", "x", "y", "height_Å"], "atoms": [["Ru", 0.25, 0.8068, -0.04], ["Ru", 0.75, 0.1932, 0.04], ["Te", 0.75, 0.9071, -1.803], ["Te", 0.25, 0.4086, -1.321], ["Te", 0.75, 0.5914, 1.321], ["Te", 0.25, 0.0929, 1.803]], "relaxed_in": "r²SCAN+rVV10"}, "bulk_crystal": {"cell": {"a": 12.99, "b": 3.808, "c": 6.124, "beta": 101.1}, "sites": [["Ru", "4i", 0.2474, 0, 0.305], ["Te", "4i", 0.1487, 0, 0.8678], ["Te", "4i", 0.3909, 0, 0.6545]], "relaxed_in": "r²SCAN+rVV10", "starting_structure": "a calculated one from the Alexandria database"}}, "values": {"exfoliation_energy_meV_per_Å2": 25.8, "exfoliation_energy_meV_per_atom": 100, "layer_band_gap_eV": 0.81, "layer_gap_is_direct": false, "layer_least_direct_gap_eV": 0.97, "layer_valence_top_at": "a point 0.4 of the way from Γ to X", "layer_conduction_bottom_at": "a point 0.8 of the way from Γ to X", "layer_band_gap_hse06_eV": 1.25, "layer_band_gap_with_spin_orbit_eV": 0.76, "layer_ionisation_energy_eV": 4.96, "layer_electron_affinity_eV": 4.16, "layer_magnetic_order": "none", "layer_thickness_between_outermost_nuclei_Å": 3.61, "layer_strain_when_freed_percent": {"least": -0.8, "greatest": -0.4}, "layer_spacing_in_the_crystal_Å": 6.37, "shortest_contact_between_layers_Å": 3.7}, "ground_state": {"method": "r²SCAN+rVV10", "program": "dft", "energy_above_hull_meV_per_atom": 147, "magnetic_order": "none"}, "notes_on_the_results": {"notes": ["Where the edges lie is less sure than the gap, since other valleys may come close.", "In HSE06, by the DFT code, at the same positions and without spin–orbit coupling, the layer's gap is 1.25 eV, indirect by 0.13 eV. The crystal's gap in HSE06 is zero.", "In the DFT code's r²SCAN+rVV10, the layer's gap is 0.76 eV with spin–orbit coupling and 0.81 eV without.", "The remaining notes are on the crystal's structure and ground state.", "The crystal lies 147 meV per atom above another structure of this formula, a measured one (COD 1528256) in space group Pnnm."]}, "run_times": {"this_property": ["r²SCAN+rVV10 single point, 11 runs (6 atoms, 1,485 k-points): 25 s to 2.2 min each on 16 vCPUs (Intel Xeon), summing to 9.8 min.", "r²SCAN+rVV10 single point, 3 runs (6 atoms): from 9 s (40 k-points, cell with vacuum) to 20 s (135 k-points, cell with vacuum) on 4 vCPUs (Intel Xeon), summing to 45 s.", "r²SCAN+rVV10 relaxation in a fixed cell, 4 runs (6 atoms, 135 k-points, cell with vacuum): from 7 s (5 steps) to 15 s (7 steps) on 16 vCPUs, summing to 43 s.", "r²SCAN+rVV10 single point with band energies, 4 runs (6 atoms, 40 k-points, cell with vacuum): from 6 s (bands at 61 k-points) to 12 s (bands at 104 k-points) on 16 vCPUs, summing to 36 s.", "r²SCAN+rVV10 single point with band energies (6 atoms, 40 k-points, bands at 15 k-points, cell with vacuum): 21 s on 4 vCPUs (Intel Xeon).", "HSE06 single point with band energies (6 atoms, 50 k-points, bands at 9 k-points): 36 s on 32 vCPUs (Intel Xeon).", "HSE06 single point with band energies (6 atoms, 120 k-points, bands at 4 k-points): 19 s on 16 vCPUs (Intel Xeon).", "HSE06 single point (6 atoms, 50 k-points): 28 s on 32 vCPUs (Intel Xeon).", "HSE06 single point (6 atoms, 120 k-points): 35 s on 16 vCPUs (Intel Xeon).", "r²SCAN+rVV10+SOC single point with band energies (6 atoms, 30 k-points, bands at 16 k-points): 23 s on 16 vCPUs (Intel Xeon).", "Together these used 4.0 vCPU-hours."]}}